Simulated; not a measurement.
{"material": "amorphous SiO₂/largely crystalline HfO₂ with an oxide layer of 50% Po and 50% Zr", "family": "dipole layers between amorphous silica and largely crystalline hafnia", "design": {"dopant": "Zr", "codopant": "Po", "share": 50}, "added_cations_1e14_per_cm2": {"Po": 3.63, "Zr": 3.63}, "method": "Learned potentials made this structure. NEP89 quenched the two films, and PET-MAD relaxed them, and then, with every mass set to 25 u, melted the middle of the stack at 5000 K, held it at 3200 K for 4.5 ps, cooled it to 1400 K in 9 ps and then to 100 K, and relaxed it. r²SCAN at 500 eV (PAW, Γ point, dipole correction) then relaxed it for up to 12 steps, towards 0.12 eV/Å. Atoms tagged 0 stayed where the potentials put them, and those tagged 2 moved as one body. The undoped stacks' and crystalline oxides' values were calculated beforehand in the DFT code, with the same PAW files. A threshold shift is the vacuum step of a blank, which is the same stack with a layer of HfO₂, less this stack's.", "check_against_measurements": "This method missed its check: for six elements, differences between mean shifts were 0.32 V off, where 0.25 was allowed and predicting no change gives 0.44. That supports a large change's direction, and not its size. The other quantities are unchecked. No measured shift was compared for Po. No measured shift was compared for Zr.", "limits": "There is no silicon channel, gate metal or fixed charge, and the layer was put at the interface by hand. The potentials have no explicit long-range electrostatics. PET-MAD's energies favour large dipoles more than r²SCAN's do, so it probably exaggerates differences between layers. The slab's free faces can set its gap. The melt's height is fixed by an assumed volume for each oxide, which the added thickness mostly repeats.", "note": "This is one small glass. Its step scatters from glass to glass by 0.6 to 1.2 V, depending on the layer, so only the mean of many is a prediction. A state's shares are as the DFT code divides it among the atoms, and another division would give other shares.", "zero_of_the_shifts": "The blank only adds HfO₂ to HfO₂, which should shift nothing, yet its vacuum step lies 0.26 ± 0.05 V from that of the stack with no layer, for an unknown cause. So the zero of these shifts is unsure by about that much, and those from the blank were mostly more negative than the measured ones.", "threshold_shift_of_all_cells_V": {"mean": -0.656, "standard_error": 0.065, "cells": 125, "mean_from_the_stack_with_no_layer": -0.385}, "r2SCAN": {"vacuum_step_hafnia_less_silica_eV": -1.454, "slab_gap_eV": 3.483, "highest_filled_state_shares": {"O": 0.95, "Si": 0.0, "Hf": 0.05, "Zr": 0.0, "Po": 0.0}, "lowest_empty_state_shares": {"O": 0.47, "Si": 0.01, "Hf": 0.05, "Zr": 0.1, "Po": 0.37}, "threshold_shift_V": -0.404, "largest_force_left_eV_per_angstrom": 0.053, "dopants": {"Po": {"effective_coordination_number": 4.25, "oxygen_bond_angstrom": 2.125, "share_of_its_oxygens_on_Si": 0.2, "share_of_its_oxygens_on_Hf": 0.33}, "Zr": {"effective_coordination_number": 5.42, "oxygen_bond_angstrom": 2.111, "share_of_its_oxygens_on_Si": 0.32, "share_of_its_oxygens_on_Hf": 0.53}}, "Si_O_Si_bridges": 43, "oxygens_on_one_Si": 10, "O_O_bonds": 0}, "structure_from_the_learned_potentials": {"cell_angstrom": [10.5, 10.5, 30.0], "elements": "O O Si O Si O O O O O Si Si O O O O O O O Si O O Si O O O O O Si O O O O Si O Si O Si O O Si O O O Si O O O Si O Si Si Si Si Si O O O O O O O O O Si Si Si Si O Si O Si Hf O O O Hf Hf O O O O O O Hf Hf O O O O O O O O O O O O O O O Hf Hf O O Hf Hf O O Hf Hf O O O Hf O O Hf Hf Hf O Hf O O O O O Hf O O Hf Hf O Hf O O O O Hf Hf O O Hf Hf Zr O O O Po O Po O O O O O O O O Po O Zr Zr Po Zr O O O", "tags": "000100110111100000111011001101010000010101100100101111111100111110000000112212212121222121111221222222112111122221221122112121122211211112121112111111111111111111111111", "positions_angstrom": [[3.497, 2.172, 6.563], [4.709, 10.22, 8.89], [0.591, 2.062, 8.925], [7.373, 2.54, 9.543], [2.102, 1.363, 6.573], [1.678, 7.81, 5.465], [0.628, 2.145, 10.531], [2.716, 3.093, 11.802], [9.574, 1.588, 8.581], [8.463, 0.611, 10.904], [7.029, 4.024, 10.025], [9.48, 5.212, 11.757], [5.138, 1.505, 11.219], [1.025, 2.388, 5.908], [9.637, 4.157, 6.656], [4.038, 8.484, 6.117], [7.383, 0.137, 8.532], [5.687, 0.768, 6.723], [5.18, 8.372, 10.651], [3.589, 1.714, 11.824], [6.254, 7.397, 18.27], [10.448, 8.305, 9.198], [4.462, 1.024, 9.794], [8.354, 4.518, 10.816], [1.365, 6.654, 7.846], [8.922, 6.267, 8.277], [7.828, 7.817, 10.07], [2.405, 7.931, 10.109], [2.509, 8.99, 6.223], [3.037, 0.415, 15.579], [2.26, 10.498, 5.698], [3.001, 0.87, 10.517], [4.19, 7.248, 8.494], [8.236, 1.189, 9.4], [9.948, 6.637, 5.93], [6.011, 10.142, 7.864], [7.526, 5.428, 6.236], [3.961, 7.445, 10.074], [5.747, 3.474, 6.638], [6.389, 6.591, 12.011], [4.978, 2.168, 7.178], [6.934, 1.84, 15.734], [0.267, 4.266, 12.011], [4.911, 2.234, 8.821], [9.001, 5.64, 6.785], [5.839, 4.171, 11.123], [5.216, 6.1, 6.598], [1.629, 1.094, 8.122], [1.078, 2.871, 11.921], [0.963, 3.523, 8.285], [5.2, 5.462, 11.87], [9.267, 7.215, 9.566], [8.401, 10.23, 12.27], [9.67, 3.113, 16.608], [6.671, 7.984, 11.219], [4.036, 6.074, 10.916], [0.833, 1.975, 13.243], [9.774, 9.398, 12.365], [6.573, 4.87, 8.691], [2.074, 9.091, 7.776], [8.099, 0.614, 13.613], [7.134, 9.191, 12.181], [3.091, 7.252, 19.399], [0.786, 3.255, 16.634], [8.192, 0.986, 15.187], [6.244, 4.941, 7.084], [4.938, 7.596, 7.126], [1.471, 7.997, 8.771], [6.199, 8.6, 7.398], [1.042, 6.544, 6.247], [1.518, 5.007, 5.963], [0.704, 3.779, 6.683], [9.87, 9.049, 20.367], [6.019, 2.14, 19.269], [6.343, 6.413, 22.72], [9.843, 3.89, 22.53], [7.975, 0.993, 19.239], [8.093, 5.298, 23.012], [8.089, 9.177, 24.466], [6.488, 10.307, 18.352], [6.343, 3.889, 22.528], [4.558, 4.446, 20.762], [2.843, 6.412, 22.721], [9.696, 10.466, 18.786], [4.592, 5.299, 23.012], [1.091, 0.05, 22.998], [8.096, 6.738, 24.532], [8.713, 2.527, 17.814], [9.842, 1.17, 22.712], [10.031, 7.631, 15.243], [4.45, 10.234, 20.814], [0.835, 0.576, 17.024], [2.76, 3.39, 15.017], [4.59, 9.178, 24.469], [4.593, 6.737, 24.535], [1.13, 4.994, 20.889], [6.34, 9.141, 22.516], [4.591, 3.924, 24.481], [9.843, 6.415, 22.71], [4.59, 1.482, 24.526], [9.843, 9.144, 22.514], [6.343, 7.888, 24.102], [6.796, 3.572, 16.901], [8.477, 7.74, 20.285], [2.843, 9.139, 22.515], [6.458, 3.801, 20.391], [9.784, 3.965, 20.398], [8.277, 10.441, 20.878], [1.173, 10.353, 20.731], [1.091, 5.298, 23.01], [9.843, 7.886, 24.097], [1.093, 3.924, 24.482], [1.092, 1.482, 24.528], [6.562, 4.61, 15.234], [2.843, 7.887, 24.103], [2.842, 1.165, 22.71], [8.001, 5.14, 20.864], [2.716, 3.632, 20.394], [9.842, 2.631, 24.11], [6.342, 2.631, 24.108], [3.153, 1.968, 19.298], [1.205, 6.426, 19.14], [8.091, 3.924, 24.484], [0.462, 9.982, 14.884], [2.841, 3.888, 22.527], [1.565, 6.247, 17.031], [2.341, 9.668, 12.85], [4.591, 0.049, 22.996], [1.088, 6.737, 24.532], [6.342, 1.165, 22.714], [4.694, 0.549, 19.087], [1.311, 0.883, 18.92], [8.092, 1.482, 24.53], [7.934, 6.508, 18.925], [0.701, 2.588, 19.873], [6.847, 4.696, 18.591], [8.643, 7.698, 17.39], [1.091, 9.177, 24.468], [6.793, 8.656, 16.889], [8.092, 0.052, 22.997], [0.979, 7.751, 20.782], [2.937, 10.004, 18.711], [2.709, 8.86, 20.444], [2.842, 2.631, 24.106], [2.67, 4.551, 16.755], [0.524, 8.325, 18.41], [4.918, 9.008, 16.197], [7.09, 7.54, 15.21], [3.93, 9.786, 14.175], [4.538, 5.076, 13.29], [0.748, 8.491, 13.527], [9.846, 5.4, 18.964], [8.96, 5.73, 13.202], [8.238, 2.625, 20.458], [8.835, 4.486, 16.285], [4.065, 5.973, 16.338], [8.336, 10.145, 16.149], [9.96, 6.458, 10.827], [4.746, 3.406, 16.7], [4.848, 3.421, 14.509], [2.683, 8.149, 14.915], [10.153, 9.178, 16.755], [8.478, 6.257, 15.063], [3.309, 7.746, 16.871], [1.398, 1.52, 15.131], [9.528, 1.968, 15.392], [3.75, 1.341, 13.368], [2.485, 4.656, 18.753]]}, "structure_after_r2SCAN": {"cell_angstrom": [10.5, 10.5, 30.0], "elements": "O O Si O Si O O O O O Si Si O O O O O O O Si O O Si O O O O O Si O O O O Si O Si O Si O O Si O O O Si O O O Si O Si Si Si Si Si O O O O O O O O O Si Si Si Si O Si O Si Hf O O O Hf Hf O O O O O O Hf Hf O O O O O O O O O O O O O O O Hf Hf O O Hf Hf O O Hf Hf O O O Hf O O Hf Hf Hf O Hf O O O O O Hf O O Hf Hf O Hf O O O O Hf Hf O O Hf Hf Zr O O O Po O Po O O O O O O O O Po O Zr Zr Po Zr O O O", "tags": "000100110111100000111011001101010000010101100100101111111100111110000000112212212121222121111221222222112111122221221122112121122211211112121112111111111111111111111111", "positions_angstrom": [[3.497, 2.172, 6.563], [4.709, 10.22, 8.89], [0.591, 2.062, 8.925], [7.359, 2.524, 9.537], [2.102, 1.363, 6.573], [1.678, 7.81, 5.465], [0.669, 2.117, 10.524], [2.769, 3.031, 11.833], [9.574, 1.588, 8.581], [8.496, 0.59, 10.881], [7.044, 4.013, 10.01], [9.521, 5.162, 11.712], [5.162, 1.486, 11.205], [1.025, 2.388, 5.908], [9.637, 4.157, 6.656], [4.038, 8.484, 6.117], [7.383, 0.137, 8.532], [5.687, 0.768, 6.723], [5.176, 8.362, 10.647], [3.621, 1.634, 11.834], [6.322, 7.144, 18.142], [10.448, 8.305, 9.198], [4.467, 1.022, 9.786], [8.395, 4.474, 10.775], [1.365, 6.654, 7.846], [8.922, 6.267, 8.277], [7.836, 7.8, 10.054], [2.4, 7.916, 10.113], [2.509, 8.99, 6.223], [3.075, 0.26, 15.529], [2.26, 10.498, 5.698], [3.019, 0.821, 10.525], [4.19, 7.248, 8.494], [8.236, 1.189, 9.4], [9.948, 6.637, 5.93], [6.011, 10.142, 7.864], [7.526, 5.428, 6.236], [3.955, 7.437, 10.068], [5.747, 3.474, 6.638], [6.406, 6.57, 11.976], [4.978, 2.168, 7.178], [6.977, 1.659, 15.64], [0.325, 4.235, 11.976], [4.911, 2.234, 8.821], [9.001, 5.64, 6.785], [5.864, 4.156, 11.12], [5.216, 6.1, 6.598], [1.629, 1.094, 8.122], [1.124, 2.832, 11.908], [0.963, 3.523, 8.285], [5.214, 5.45, 11.848], [9.28, 7.208, 9.558], [8.441, 10.155, 12.199], [9.757, 2.943, 16.541], [6.672, 7.964, 11.187], [4.041, 6.063, 10.909], [0.868, 1.904, 13.202], [9.787, 9.282, 12.253], [6.573, 4.87, 8.691], [2.074, 9.091, 7.776], [8.178, 0.53, 13.543], [7.132, 9.172, 12.144], [3.15, 7.014, 19.182], [0.88, 3.034, 16.527], [8.255, 0.815, 15.122], [6.244, 4.941, 7.084], [4.938, 7.596, 7.126], [1.471, 7.997, 8.771], [6.199, 8.6, 7.398], [1.042, 6.544, 6.247], [1.518, 5.007, 5.963], [0.704, 3.779, 6.683], [9.921, 8.781, 20.224], [6.058, 1.84, 19.209], [6.401, 6.097, 22.575], [9.901, 3.574, 22.385], [8.033, 0.734, 19.129], [8.151, 4.982, 22.867], [8.147, 8.861, 24.321], [6.561, 10.05, 18.227], [6.401, 3.573, 22.383], [4.61, 4.181, 20.625], [2.901, 6.097, 22.576], [9.734, 10.197, 18.64], [4.65, 4.983, 22.867], [1.149, -0.266, 22.853], [8.154, 6.422, 24.387], [8.795, 2.344, 17.732], [9.9, 0.854, 22.567], [10.106, 7.525, 15.072], [4.509, 9.937, 20.658], [0.876, 0.362, 16.922], [2.85, 3.274, 14.876], [4.648, 8.862, 24.325], [4.651, 6.422, 24.39], [1.187, 4.715, 20.738], [6.398, 8.825, 22.371], [4.649, 3.608, 24.336], [9.901, 6.1, 22.565], [4.648, 1.166, 24.382], [9.901, 8.828, 22.369], [6.401, 7.572, 23.957], [6.892, 3.408, 16.739], [8.55, 7.463, 20.1], [2.901, 8.823, 22.371], [6.51, 3.523, 20.262], [9.836, 3.688, 20.259], [8.333, 10.149, 20.734], [1.227, 10.064, 20.587], [1.149, 4.982, 22.866], [9.901, 7.57, 23.952], [1.151, 3.608, 24.338], [1.15, 1.166, 24.384], [6.67, 4.507, 15.118], [2.901, 7.571, 23.958], [2.9, 0.849, 22.565], [8.064, 4.864, 20.708], [2.776, 3.369, 20.249], [9.9, 2.316, 23.965], [6.4, 2.315, 23.963], [3.215, 1.694, 19.172], [1.244, 6.145, 18.986], [8.149, 3.608, 24.339], [0.492, 9.865, 14.749], [2.899, 3.573, 22.382], [1.604, 6.017, 16.892], [2.397, 9.598, 12.785], [4.649, -0.267, 22.851], [1.146, 6.421, 24.387], [6.4, 0.85, 22.569], [4.748, 0.264, 18.942], [1.38, 0.627, 18.809], [8.15, 1.166, 24.385], [7.991, 6.226, 18.767], [0.762, 2.319, 19.737], [6.871, 4.438, 18.469], [8.682, 7.374, 17.166], [1.149, 8.861, 24.324], [6.818, 8.437, 16.786], [8.15, -0.264, 22.852], [1.039, 7.464, 20.604], [2.987, 9.73, 18.565], [2.767, 8.58, 20.3], [2.9, 2.315, 23.961], [2.784, 4.382, 16.619], [0.57, 8.072, 18.234], [4.932, 8.832, 16.177], [7.106, 7.438, 15.037], [3.942, 9.631, 14.128], [4.565, 5.053, 13.269], [0.778, 8.394, 13.37], [9.908, 5.123, 18.813], [8.995, 5.652, 13.156], [8.293, 2.35, 20.348], [8.927, 4.304, 16.191], [4.134, 5.837, 16.229], [8.382, 9.955, 16.045], [9.982, 6.432, 10.806], [4.837, 3.27, 16.529], [4.91, 3.348, 14.372], [2.695, 8.003, 14.802], [10.206, 8.984, 16.618], [8.508, 6.159, 15.021], [3.299, 7.568, 16.776], [1.428, 1.355, 15.06], [9.59, 1.786, 15.34], [3.841, 1.228, 13.36], [2.55, 4.402, 18.614]]}, "run_times": ["melt and quench of 2 cells with the learned potential PET-MAD, 64 runs (168 atoms): 2,238 to 5,325 s each on 4 vCPUs (AMD EPYC, Intel Xeon).", "r²SCAN relaxation, 127 runs (168 atoms): 553 to 5,381 s each on 16 vCPUs (AMD EPYC, Intel Xeon).", "HSE06 single point, 4 runs (168 atoms): 785 to 1,457 s each on 16 vCPUs (AMD EPYC, Intel Xeon)."]}